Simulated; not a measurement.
{"property": "charge levels of a point defect", "host": "4H-SiC", "formula": "SiC", "space_group": "P6_3mc", "defect": "F on a site of C", "symbol": "F_C", "method": "The defects' values and the gaps are calculated by DFT, and not measured. The main ones are the hybrid HSE06's, with r²SCAN's beside them where those were obtained. The program is the DFT code, a plane-wave PAW code, at 420 eV, with one mean-value k-point in each supercell. In every functional the cell is held at r²SCAN's lattice, and the host's sites and the distances between them are r²SCAN's. At each charge r²SCAN relaxed many starts in the small cell (sites, bonds made or broken, spins and random moves), and the best of those in the main cell. HSE06 then relaxed the best few at the charges that might be stable, with further starts where a carrier might settle on one atom. In the main cell the lowest states' energies add r²SCAN's change from that k-point to a 2×2×2 mesh. Charged cells have Kumagai and Oba's correction (Phys. Rev. B 89, 195205), by our own code, with the static permittivity. Band edges are the perfect crystal's in the same functional, a hybrid's from a coarse mesh plus r²SCAN's change to a fine one, and they aren't shifted to the measured gap. As a check of the size, r²SCAN's lowest structures were relaxed again in the large cell. There is no spin–orbit coupling, dispersion term or vibrational energy. Each run's spin is collinear and fixed. Open shells with no net spin were tried only on dangling bonds in a covalent crystal, or where some moments had turned over by themselves. Holes on separate anions were mostly tried only with parallel spins, so their net spin is undecided.", "known_error": "Against 60 measured levels of pairs, most of them in Si and none a deep one in an oxide, this method's HSE06 missed by 0.09 eV on average and by at most 0.42, so close levels or spins may be in the wrong order, and 14 of the 60 came out metastable or at or beyond a band's edge. Against 18 measured binding energies HSE06 missed by 0.21 eV on average and by at most 0.74, nearly always binding too strongly. Other functionals' values weren't checked against measurements. Levels in wide-gap oxides and nitrides are probably less sure, since they move with the share of exact exchange. The large cell moved about 95% of r²SCAN's levels and bindings by 0.09 eV or less, though it tends to move a layered host's further. Searching 61 defects again, with three times the random moves, found a lower state in HSE06 for 5 of them, by 0.2 to 0.5 eV, and at 7 of 183 stable charges.", "definitions": "Each charge has the lowest sites, shape and spin that were found for it, so a level may join states on unlike sites. Levels are thermodynamic. Stable charges, structures and unlabelled values are HSE06's. A level at or just beyond an edge is of a localised state, and may lie inside the real gap, above all where HSE06's is too narrow. Another functional's values are for the same charges, from its own valence band, and may lie outside its own gap. They're left out where no such state was obtained in it, or its lowest isn't counted. A state isn't counted if a carrier has over 30% of its weight spread on the far half of the atoms, so shallow, hydrogen-like levels are missing, and such a donor or acceptor shows as charged across the gap. Nor is one in which the host breaks down at an extreme charge, by joining its anions with more holes than the parts bring or by further atoms leaving their sites, though most that have a milder charge's shape do count, as do most pairs with v_O at +2. Such states weren't searched in full. A state's energy is its cell's less the perfect cell's, with its electrons exchanged at the valence band's top and no reservoir for its atoms. Its nearest atoms are in Å from its middle. An atom's moment is the spin in its share of the cell, which can be a neighbour's dangling bond's. A small v is a vacancy.", "notes_with_values_in_HSE06_unless_they_name_another_method": [], "band_gap_eV": {"HSE06": 3.14, "r2SCAN": 2.6}, "stable_charges_in_HSE06": [3, 1, 0, -1], "charge_transition_levels": [{"transition": "(+3/+1)", "above_valence_band_eV": {"HSE06": 1.11, "r2SCAN": 0.71, "r2SCAN_in_the_large_cell": 0.71}, "below_conduction_band_in_HSE06_eV": 2.03}, {"transition": "(+1/0)", "above_valence_band_eV": {"HSE06": 2.86, "r2SCAN": 2.4, "r2SCAN_in_the_large_cell": 2.4}, "below_conduction_band_in_HSE06_eV": 0.28}, {"transition": "(0/-1)", "above_valence_band_eV": {"HSE06": 3.02, "r2SCAN": 2.59, "r2SCAN_in_the_large_cell": 2.54}, "below_conduction_band_in_HSE06_eV": 0.12}], "levels_of_metastable_charges_between": [{"transition": "(+3/+2)", "above_valence_band_eV": {"HSE06": 1.21, "r2SCAN": 0.76, "r2SCAN_in_the_large_cell": 0.75}, "below_conduction_band_in_HSE06_eV": 1.93}, {"transition": "(+2/+1)", "above_valence_band_eV": {"HSE06": 1.01, "r2SCAN": 0.67, "r2SCAN_in_the_large_cell": 0.67}, "below_conduction_band_in_HSE06_eV": 2.13}], "states": [{"method": "HSE06, with r²SCAN's change to the finer mesh in its energy", "charge": 3, "stable_for_fermi_levels_eV": [0.0, 1.11], "net_spin_μB": 0, "structure": "One F lies on a 4-fold site of C, with 4 Si at 1.87 to 2.33 Å.", "energy_eV": {"HSE06": -556.971}, "of_which_Kumagai_Oba_correction_eV": 1.446, "nearest_atoms": ["F 0.00 0.00 0.00", "Si -1.53 0.88 0.62", "Si 1.99 0.95 0.67", "Si 0.17 -2.21 0.67", "Si 0.17 -0.10 -2.33"], "next_state_found": {"method": "HSE06, with r²SCAN's change to the finer mesh in its energy", "higher_by_eV": {"HSE06": 0.02}, "net_spin_μB": 0, "structure": "One F lies on a 4-fold site of C, with 3 Si at 1.84 to 2.29 Å."}}, {"method": "HSE06, with r²SCAN's change to the finer mesh in its energy", "charge": 2, "stable_for_fermi_levels_eV": null, "net_spin_μB": 1, "structure": "One F lies 0.51 Å from a 4-fold site of C, with 2 Si at 1.87 to 1.90 Å. Its largest moments, in μB, are 0.23 on Si, 0.22 on Si and 0.12 on F.", "energy_eV": {"HSE06": -555.763}, "of_which_Kumagai_Oba_correction_eV": 0.658}, {"method": "HSE06, with r²SCAN's change to the finer mesh in its energy", "charge": 1, "stable_for_fermi_levels_eV": [1.11, 2.86], "net_spin_μB": 0, "structure": "One F lies 0.87 Å from a 4-fold site of C, with 2 Si at 1.79 Å.", "energy_eV": {"HSE06": -554.751}, "of_which_Kumagai_Oba_correction_eV": 0.171, "nearest_atoms": ["F 0.00 0.00 0.00", "Si 0.52 -0.29 -1.69", "Si -1.17 0.68 1.17", "Si 0.75 -2.09 1.26", "Si 2.20 0.41 1.26", "C -0.99 -1.23 -2.06", "C 0.58 1.49 -2.06", "C -0.98 2.37 0.52", "C -2.55 -0.32 0.52"], "next_state_found": {"method": "HSE06, with r²SCAN's change to the finer mesh in its energy", "higher_by_eV": {"HSE06": 0.21}, "net_spin_μB": 0, "structure": "One F lies 0.80 Å from a 4-fold site of C, with 2 Si at 1.78 to 1.81 Å."}}, {"method": "HSE06, with r²SCAN's change to the finer mesh in its energy", "charge": 0, "stable_for_fermi_levels_eV": [2.86, 3.02], "net_spin_μB": 1, "structure": "One F lies 0.82 Å from a 4-fold site of C, with 1 Si at 1.64 Å. Its largest moments, in μB, are 0.36 on Si.", "energy_eV": {"HSE06": -551.89}, "of_which_Kumagai_Oba_correction_eV": 0, "nearest_atoms": ["F 0.00 0.00 0.00", "Si 0.38 -0.21 -1.58", "Si -1.53 0.89 1.42", "Si 0.62 -1.95 1.37", "Si 2.02 0.45 1.37", "C -1.13 -1.16 -1.98", "C 0.45 1.57 -1.98"], "next_state_found": {"method": "HSE06, with r²SCAN's change to the finer mesh in its energy", "higher_by_eV": {"HSE06": 0.08}, "net_spin_μB": 1, "structure": "One F lies 0.77 Å from a 4-fold site of C, with 1 Si at 1.64 Å. Its largest moments, in μB, are 0.32 on Si."}}, {"method": "HSE06, with r²SCAN's change to the finer mesh in its energy", "charge": -1, "stable_for_fermi_levels_eV": [3.02, 3.14], "net_spin_μB": 0, "structure": "One F lies 0.75 Å from a 4-fold site of C, with 1 Si at 1.62 Å. Of the host's other atoms, these have drawn together: Si–Si from 3.08 to 2.50 Å, Si–Si from 3.08 to 2.51 Å and Si–Si from 3.08 to 2.52 Å.", "energy_eV": {"HSE06": -548.869}, "of_which_Kumagai_Oba_correction_eV": 0.15, "nearest_atoms": ["F 0.00 0.00 0.00", "Si -0.03 1.36 0.88", "Si 1.33 -1.75 0.92", "Si -1.43 -1.76 0.92", "Si -0.05 -0.70 -2.37", "C 1.53 2.05 0.23", "C -0.04 1.15 -2.33", "C -1.60 2.03 0.23"], "next_state_found": {"method": "HSE06, with r²SCAN's change to the finer mesh in its energy", "higher_by_eV": {"HSE06": 0.06}, "net_spin_μB": 0, "structure": "One F lies 0.85 Å from a 4-fold site of C, with 1 Si at 1.63 Å. Of the host's other atoms, these have drawn together: Si–Si from 3.08 to 2.50 Å, Si–Si from 3.08 to 2.50 Å and Si–Si from 3.08 to 2.52 Å."}}, {"method": "HSE06, with r²SCAN's change to the finer mesh in its energy", "charge": -2, "stable_for_fermi_levels_eV": null, "net_spin_μB": 1, "structure": "One F lies 0.88 Å from a 4-fold site of C, with 2 Si at 1.62 to 2.11 Å. Its largest moments, in μB, are 0.23 on Si.", "energy_eV": {"HSE06": -545.29}, "of_which_Kumagai_Oba_correction_eV": 0.603}], "search": {"charges_tried": [-3, -2, -1, 0, 1, 2, 3, 4, 5], "r2SCAN_relaxations_in_the_small_cell": 525, "r2SCAN_relaxations_in_the_main_cell": 52, "HSE06_relaxations": 29}, "host_crystal": {"lattice": "relaxed in r²SCAN", "primitive_cell_Å": ["3.0775 0.0000 0.0000", "-1.5388 2.6652 0.0000", "0.0000 0.0000 10.0765"], "atoms_Å": ["Si 0.0000 0.0000 10.0762", "Si 0.0000 0.0000 5.0380", "Si 0.0000 1.7768 2.5194", "Si 1.5388 0.8884 7.5577", "C 0.0000 0.0000 1.8885", "C 0.0000 0.0000 6.9268", "C 0.0000 1.7768 4.4143", "C 1.5388 0.8884 9.4526"], "static_permittivity_in_r2SCAN_xx_yy_zz": [9.7, 9.7, 10.4], "supercells": {"small": {"atoms": 96, "nearest_image_Å": 10.7}, "main": {"atoms": 160, "nearest_image_Å": 12.3, "matrix": [[0, 4, 0], [2, -1, -1], [-5, -2, 0]], "k_point": [0.188, 0.145, 0.25]}, "large": {"atoms": 320, "nearest_image_Å": 15.9}}}, "run_times": ["search of many r²SCAN relaxations, four at a time, in the small cell, 9 runs (96 atoms): 517 to 1,305 s each on 16 vCPUs (AMD EPYC).", "r²SCAN relaxation, in the main cell, 53 runs: 28 to 162 s each on 8 vCPUs (AMD EPYC).", "HSE06 band edges, in the primitive cell (8 atoms): 8 s on 32 vCPUs (AMD EPYC).", "r²SCAN band edges, in the primitive cell, 2 runs (8 atoms): 6 to 10 s each on 32 vCPUs (AMD EPYC).", "HSE06 relaxation, in the main cell, 30 runs: 5 to 11 s each on one H100.", "r²SCAN single point, in the main cell on 2×2×2 k-points, 36 runs: 27 to 97 s each on 16 vCPUs (AMD EPYC).", "r²SCAN single point, in the main cell, 16 runs: 14 to 55 s each on 8 vCPUs (AMD EPYC).", "r²SCAN relaxation, in the large cell: 31 s on 32 vCPUs (AMD EPYC).", "r²SCAN relaxation, in the large cell, 6 runs: 5 to 7 s each on one H100."]}